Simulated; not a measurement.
{"material": "I4/mmm NbGa₃(101) on P6₃/mmc C(0001)", "family": "joints between two conductors", "design": {"substrate": "C P6_3/mmc", "film": "NbGa3", "fit": 1}, "method": "One abrupt interface between two stoichiometric slabs in vacuum, at 0 K, with the film strained to the substrate. Indices are on the axes of each space group's standard setting. Each crystal was relaxed beforehand in r²SCAN+rVV10 in VASP. The learned potential PET-MAD ranked its faces and endings, and with D3 chose the arrangement, and but for magnetic metals and some other magnets set the film's thinning and inner displacements and each slab's far face, which DFT holds as they are. r²SCAN+rVV10 in our DFT code (PAW, 480 eV, dipole correction) relaxed up to 6 Å on each side of the interface, and the same atoms of each slab alone, for up to three pairs of endings. The values are those of the pair with the highest work of separation less the cost of its two cuts, which is the potential's less what the bare slabs gain in DFT.", "check_against_measurements": {"summary": "The works were compared with published values for 30 pairs. The 6 pairs of solid elements, whose values rest on estimated surface energies, were 0.27 J/m² off (root mean square), but the 24 of a metal on a carbide, nitride or boride, mostly measured as liquid drops and then raised by 28% (the median by which the solid metals' calculated surface energies exceed their liquids' measured surface tensions), were 1.3 J/m² too high on average, and their differences hardly beat predicting none (1.15 against 1.26 J/m²). The work functions of 41 faces, nearly all of elements, were 0.31 eV off, and 0.11 eV too low on average. Works between other compounds, and the distance, are unchecked. About a fifth of the library was added after this comparison: most of its magnets, ordered alloys and semimetals, every crystal of over 24 atoms, and those with Pr, Nd or a noble gas.", "properties": {"work of separation": {"bar": "missed, with an error in a change of 1.18 J/m², against a bar of 0.45 and 1.44 for predicting no change", "least_change_taken_as_resolved": "1.45 J/m²"}, "contact potential": {"bar": "missed, with an error in a change of 0.41 eV, against a bar of 0.30 and 0.82 for predicting no change", "least_change_taken_as_resolved": "0.45 eV"}}}, "warnings": ["Nothing tests how far the two crystals would react in time, or whether this interface could be grown. Other faces, endings or oxygen contents can give very different values."], "caution": "Some of these results are doubtful; see the notes after them.", "substrate": {"formula": "C", "space_group": "P6_3/mmc", "lattice_lengths_A": [2.456, 2.456, 6.64], "face": "(0001)", "cells_in_the_ending": 1, "outer_planes_before_relaxing": "C₂, C₂ at 3.3 Å", "bare_work_function_eV": 4.3}, "film": {"formula": "NbGa3", "space_group": "I4/mmm", "lattice_lengths_A": [3.779, 3.779, 8.69], "face": "(101)", "cells_in_the_ending": 1, "outer_planes_before_relaxing": "Ga, Ga at 0.9 Å, Nb at 1.7 Å, Ga at 2.6 Å", "on_the_relaxed_bare_face": "each element's outermost atom lies at a depth of 0.0 Å for Ga and 1.7 Å for Nb", "note": "The lattice lengths are the unstrained crystal's, and the bare levels the strained film's.", "bare_work_function_eV": 4.25}, "fit": "3 cells of NbGa₃(101) on 10 of C(0001), with [11-1] along [11-20], in 52.2 Å² and 128 atoms; the film is strained by +1.6% and −4.2% in the plane and +1.2% along its normal", "values": {"work_of_separation_J_per_m2": 0.37, "shortest_distance_across_A": 3.23, "contact_potential_eV": -0.05}, "standard_errors": {"contact_potential_eV": 0.17}, "definitions": {"work_of_separation_J_per_m2": "The energy to part the interface into two relaxed slabs, with the film still strained.", "shortest_distance_across_A": "The shortest distance between an atom of the substrate and one of the film.", "contact_potential_eV": "The film's work function less the substrate's, on the bare faces that join.", "standard_errors": "Rough allowances for tied endings, a field in a slab, charge in r²SCAN's bands or a semimetal's gap on the k-mesh. They aren't statistical, and leave out the method's own error."}, "search": ["the learned potential PET-MAD, with D3's dispersion, relaxed 32 placings of 2 pairs of endings, and has a work of separation of 0.27 J/m² for this one", "C ends, before relaxing and in one cell of its face, in C₂, C₂ at 3.3 Å", "NbGa₃ ends, before relaxing and in one cell of its face, in Ga, Ga at 0.9 Å, Nb at 1.7 Å, Ga at 2.6 Å"], "other_endings": ["in the same DFT with NbGa₃ ending in Ga, Nb at 0.9 Å, Ga at 1.7 Å, Ga at 2.6 Å, which ranks 0.06 J/m² behind: contact potential +0.32 eV and work of separation 0.34 J/m², with a bare work function of 4.62 eV for NbGa₃ and Ga–C nearest across (its joined cell's furthest atom, of Ga, moved 0.21 Å)"], "bonding": "shortest distance across 3.23 Å (Ga–C, the film's atom first); contacts within 1.17 times their covalent radii and 0.7 Å of both atoms' shortest: none", "structure": {"cell_A": [[-4.912, 0.0, 0.0], [-1.228, -10.635, 0.0], [0.0, 0.0, 40.32]], "symbols": "C C C C C C C C C C C C C C C C C C C C C C C C C C C C C C C C C C C C C C C C C C C C C C C C C C C C C C C C C C C C C C C C C C C C C C C C C C C C C C C C Ga Nb Ga Ga Ga Nb Ga Ga Ga Nb Ga Ga Ga Nb Ga Ga Ga Nb Ga Ga Ga Nb Ga Ga Ga Nb Ga Ga Ga Nb Ga Ga Ga Nb Ga Ga Ga Nb Ga Ga Ga Nb Ga Ga Ga Nb Ga Ga", "substrate_atoms": 80, "positions_from_the_learned_potential_A": [[-4.93, -8.51, 6.94], [-4.93, -7.09, 6.94], [-4.92, -8.51, 10.44], [-3.69, -7.8, 10.44], [-4.91, -8.5, 13.93], [-4.91, -7.08, 13.93], [-4.92, -8.5, 17.3], [-3.68, -7.79, 17.3], [-2.48, -8.51, 6.94], [-2.48, -7.09, 6.94], [-2.46, -8.51, 10.44], [-1.23, -7.8, 10.44], [-2.46, -8.5, 13.93], [-2.46, -7.08, 13.93], [-2.46, -8.51, 17.31], [-1.23, -7.8, 17.31], [-3.7, -6.39, 6.94], [-3.7, -4.97, 6.94], [-3.69, -6.38, 10.44], [-2.46, -5.67, 10.44], [-3.68, -6.37, 13.93], [-3.68, -4.96, 13.92], [-3.68, -6.38, 17.31], [-2.46, -5.67, 17.31], [-4.93, -4.26, 6.94], [-4.93, -2.84, 6.94], [-4.92, -4.26, 10.44], [-3.69, -3.55, 10.44], [-4.91, -4.25, 13.92], [-4.91, -2.83, 13.92], [-4.91, -4.25, 17.3], [-3.69, -3.54, 17.3], [-1.25, -6.39, 6.94], [-1.25, -4.97, 6.94], [-1.23, -6.38, 10.44], [-4.92, -5.67, 10.44], [-1.23, -6.37, 13.92], [-1.23, -4.96, 13.92], [-1.23, -6.38, 17.31], [-4.91, -5.67, 17.3], [-2.48, -4.26, 6.94], [-2.48, -2.84, 6.94], [-2.46, -4.26, 10.44], [-1.23, -3.55, 10.44], [-2.46, -4.25, 13.92], [-2.46, -2.83, 13.92], [-2.46, -4.25, 17.31], [-1.23, -3.54, 17.3], [-3.7, -2.13, 6.94], [-3.7, -0.71, 6.94], [-3.69, -2.13, 10.44], [-2.46, -1.42, 10.44], [-3.68, -2.12, 13.92], [-3.68, -0.7, 13.93], [-3.69, -2.13, 17.3], [-2.46, -1.42, 17.29], [-1.25, -2.13, 6.94], [-1.25, -0.71, 6.94], [-1.23, -2.13, 10.44], [-4.92, -1.42, 10.44], [-1.23, -2.12, 13.92], [-1.23, -0.7, 13.93], [-1.23, -2.13, 17.29], [-4.91, -1.42, 17.3], [-2.48, -0.0, 6.94], [-3.7, -9.22, 6.94], [-2.46, -0.0, 10.44], [-2.46, -9.93, 10.44], [-3.68, -10.63, 13.93], [-3.68, -9.21, 13.93], [-3.69, -10.63, 17.3], [-2.46, -9.92, 17.31], [-0.02, -0.0, 6.94], [-1.25, -9.22, 6.94], [-0.01, -0.0, 10.44], [-4.92, -9.93, 10.44], [-1.23, -10.63, 13.93], [-1.23, -9.21, 13.93], [-1.23, -10.63, 17.31], [-4.92, -9.92, 17.3], [-5.69, -6.93, 33.38], [-3.36, -7.99, 32.43], [-2.2, -5.48, 31.79], [-4.71, -6.5, 30.76], [-2.21, -7.52, 29.91], [-1.0, -4.96, 28.97], [-3.5, -5.97, 28.14], [-1.08, -7.01, 27.26], [-3.57, -8.04, 26.38], [-2.39, -5.51, 25.51], [-4.88, -6.52, 24.64], [-2.46, -7.55, 23.74], [-1.29, -5.04, 22.93], [-3.79, -6.05, 22.01], [-1.5, -7.11, 21.09], [-4.35, -8.32, 20.37], [-4.46, -10.48, 33.38], [-0.9, -0.9, 32.43], [-5.88, -9.03, 31.79], [-3.49, -10.05, 30.76], [-4.67, -0.43, 29.91], [-4.69, -8.51, 28.97], [-2.27, -9.51, 28.14], [-4.76, -10.55, 27.26], [-1.11, -0.95, 26.38], [-1.16, -9.05, 25.51], [-3.65, -10.06, 24.64], [-4.92, -0.46, 23.74], [-4.97, -8.59, 22.93], [-2.56, -9.6, 22.01], [-3.96, -0.03, 21.09], [-1.87, -1.23, 20.37], [-2.0, -3.39, 33.38], [-4.59, -4.45, 32.43], [-3.42, -1.94, 31.79], [-1.03, -2.96, 30.76], [-3.44, -3.97, 29.91], [-2.23, -1.42, 28.97], [-4.73, -2.42, 28.14], [-2.3, -3.46, 27.26], [-4.8, -4.5, 26.38], [-3.61, -1.96, 25.51], [-1.19, -2.98, 24.64], [-3.69, -4.01, 23.74], [-2.51, -1.5, 22.93], [-5.02, -2.51, 22.01], [-2.73, -3.57, 21.09], [-0.66, -4.77, 20.36]], "relaxed_positions_A": [[-4.93, -8.51, 6.94], [-4.93, -7.09, 6.94], [-4.92, -8.51, 10.44], [-3.69, -7.8, 10.44], [-4.9, -8.53, 13.83], [-4.9, -7.11, 13.83], [-4.92, -8.51, 17.19], [-3.69, -7.8, 17.19], [-2.48, -8.51, 6.94], [-2.48, -7.09, 6.94], [-2.46, -8.51, 10.44], [-1.23, -7.8, 10.44], [-2.44, -8.53, 13.83], [-2.44, -7.11, 13.83], [-2.46, -8.51, 17.2], [-1.23, -7.8, 17.19], [-3.7, -6.39, 6.94], [-3.7, -4.97, 6.94], [-3.69, -6.38, 10.44], [-2.46, -5.67, 10.44], [-3.67, -6.4, 13.83], [-3.67, -4.98, 13.83], [-3.69, -6.38, 17.19], [-2.46, -5.68, 17.19], [-4.93, -4.26, 6.94], [-4.93, -2.84, 6.94], [-4.92, -4.26, 10.44], [-3.69, -3.55, 10.44], [-4.9, -4.28, 13.83], [-4.9, -2.86, 13.83], [-4.91, -4.26, 17.19], [-3.69, -3.55, 17.2], [-1.25, -6.39, 6.94], [-1.25, -4.97, 6.94], [-1.23, -6.38, 10.44], [-4.92, -5.67, 10.44], [-1.22, -6.4, 13.83], [-1.22, -4.98, 13.83], [-1.23, -6.38, 17.19], [-4.91, -5.68, 17.19], [-2.48, -4.26, 6.94], [-2.48, -2.84, 6.94], [-2.46, -4.26, 10.44], [-1.23, -3.55, 10.44], [-2.44, -4.28, 13.83], [-2.44, -2.86, 13.83], [-2.46, -4.26, 17.2], [-1.23, -3.55, 17.2], [-3.7, -2.13, 6.94], [-3.7, -0.71, 6.94], [-3.69, -2.13, 10.44], [-2.46, -1.42, 10.44], [-3.67, -2.15, 13.83], [-3.67, -0.73, 13.83], [-3.68, -2.13, 17.19], [-2.46, -1.42, 17.19], [-1.25, -2.13, 6.94], [-1.25, -0.71, 6.94], [-1.23, -2.13, 10.44], [-4.92, -1.42, 10.44], [-1.22, -2.15, 13.83], [-1.22, -0.73, 13.83], [-1.23, -2.13, 17.2], [-4.91, -1.42, 17.2], [-2.48, -0.0, 6.94], [-3.7, -9.22, 6.94], [-2.46, -0.0, 10.44], [-2.46, -9.93, 10.44], [-3.67, -10.66, 13.83], [-3.67, -9.24, 13.83], [-3.68, -10.64, 17.2], [-2.46, -9.93, 17.2], [-0.02, -0.0, 6.94], [-1.25, -9.22, 6.94], [-0.01, -0.0, 10.44], [-4.92, -9.93, 10.44], [-1.22, -10.66, 13.83], [-1.22, -9.24, 13.83], [-1.23, -10.64, 17.19], [-4.91, -9.93, 17.19], [-5.75, -6.93, 33.39], [-3.42, -7.99, 32.44], [-2.26, -5.48, 31.8], [-4.77, -6.5, 30.77], [-2.27, -7.52, 29.91], [-1.06, -4.96, 28.98], [-3.56, -5.97, 28.15], [-1.14, -7.01, 27.27], [-3.63, -8.04, 26.39], [-2.43, -5.5, 25.51], [-4.91, -6.52, 24.63], [-2.47, -7.53, 23.75], [-1.29, -5.02, 22.91], [-3.77, -6.03, 22.02], [-1.53, -7.13, 21.03], [-4.37, -8.34, 20.37], [-4.52, -10.47, 33.39], [-0.96, -0.9, 32.44], [-5.94, -9.03, 31.8], [-3.54, -10.05, 30.77], [-4.73, -0.43, 29.91], [-4.75, -8.5, 28.98], [-2.33, -9.51, 28.15], [-4.82, -10.55, 27.27], [-1.17, -0.95, 26.39], [-1.2, -9.05, 25.51], [-3.68, -10.06, 24.63], [-4.93, -0.44, 23.75], [-4.97, -8.57, 22.92], [-2.54, -9.57, 22.01], [-3.99, -0.05, 21.02], [-1.93, -1.27, 20.37], [-2.06, -3.38, 33.39], [-4.64, -4.44, 32.44], [-3.48, -1.94, 31.8], [-1.09, -2.96, 30.77], [-3.5, -3.97, 29.91], [-2.29, -1.42, 28.98], [-4.79, -2.42, 28.15], [-2.36, -3.46, 27.27], [-4.86, -4.5, 26.39], [-3.65, -1.96, 25.51], [-1.22, -2.98, 24.63], [-3.7, -3.99, 23.75], [-2.51, -1.48, 22.92], [-4.99, -2.47, 22.01], [-2.76, -3.62, 21.03], [-0.66, -4.78, 20.35]], "largest_force_eV_per_A": 0.183}, "notes_on_the_results": {"warnings": ["C has few states at its Fermi level, which its faces, strain or doping can therefore move, and it's calculated without spin–orbit coupling. On this k-mesh its slab shows a gap of 0.35 eV, within which that level is unsure, and the standard errors allow half of it."]}, "run_times": ["structure search with the learned potential PET-MAD and D3 (128 atoms): 402 s on 16 vCPUs (Intel Xeon).", "r²SCAN+rVV10 relaxation of a slab in our DFT code, 5 runs (48 to 128 atoms): 85 to 326 s each on 16 vCPUs (AMD EPYC, Intel Xeon).", "r²SCAN+rVV10 single point of a slab in our DFT code, 2 runs (128 atoms): 279 to 665 s each on 60 vCPUs (Intel Xeon).", "r²SCAN+rVV10 single point of a slab in our DFT code, 3 runs (48 to 80 atoms): 100 to 149 s each on 16 vCPUs (AMD EPYC)."]}